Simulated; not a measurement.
{"formula": "Pd8Cu2In", "space_group": "C2/m", "property": "electric field gradients and quadrupole couplings", "method": {"name": "r²SCAN", "program": "our DFT code", "known_error": "In our tests on 74 crystals, 83 quadrupole couplings of various elements lay typically 10% from the measured ones, and within 25% four times in five, though small ones can be far off."}, "notes": ["The gradients are for atoms at rest. Vzz is the tensor's principal value of largest size. A coupling is the size of eQVzz/h, for the isotope's tabulated quadrupole moment Q (Stone, IAEA, INDC(NDS)-0833, 2021). A site's number counts its element's sites in the structure's order.", "Spin–orbit coupling is left out, which can move the gradients at and beside In. In our tests it moved some heavy elements' by next to nothing, and Bi's in Bi₂Se₃ by over half."], "caution": "Some of these results are doubtful; see the notes after them.", "values": {"sites": {"Pd1": {"Vzz_1e21_V_per_m2": 1.67, "asymmetry": 0.18, "isotope": "105Pd", "quadrupole_coupling_size_MHz": 26.7, "highest_NQR_line_MHz": 7.95}, "Pd2": {"Vzz_1e21_V_per_m2": -1.93, "asymmetry": 0.73, "isotope": "105Pd", "quadrupole_coupling_size_MHz": 30.8, "highest_NQR_line_MHz": 8.53}, "Pd3": {"Vzz_1e21_V_per_m2": -3.37, "asymmetry": 0.23, "isotope": "105Pd", "quadrupole_coupling_size_MHz": 53.7, "highest_NQR_line_MHz": 16.0}, "Pd4": {"Vzz_1e21_V_per_m2": -2.22, "asymmetry": 0.51, "isotope": "105Pd", "quadrupole_coupling_size_MHz": 35.5, "highest_NQR_line_MHz": 10.2}, "Cu": {"Vzz_1e21_V_per_m2": -0.69, "asymmetry": 0.42, "Vzz_axis": "at 44° to its shortest bond (to Pd)", "isotope": "63Cu", "quadrupole_coupling_size_MHz": 3.69, "highest_NQR_line_MHz": 1.9}, "In": {"Vzz_1e21_V_per_m2": 2.09, "asymmetry": 0.46, "isotope": "115In", "quadrupole_coupling_size_MHz": 38.9, "highest_NQR_line_MHz": 6.38}}}, "structure": {"cell": {"a": 13.853, "b": 3.933, "c": 6.227, "beta": 107.2}, "sites": [["Pd", "4i", 0.0976, 0, 0.4635], ["Pd", "4i", 0.1837, 0, 0.9156], ["Pd", "4i", 0.3567, 0, 0.8001], ["Pd", "4i", 0.4516, 0, 0.2733], ["Cu", "4i", 0.2726, 0, 0.3622], ["In", "2a", 0, 0, 0]], "relaxed_in": "r²SCAN", "starting_structure": "a calculated one from the Alexandria database"}, "ground_state": {"method": "r²SCAN", "program": "our DFT code", "energy_above_hull_meV_per_atom": 12, "magnetic_order": "none"}, "notes_on_the_results": {"notes": ["By Löwdin's projections, Cu's d orbitals hold 9.77 electrons, and dxy + dx²−y² − (dxz + dyz)/2 − dz² is 0.00, with z along the axis of Vzz. These counts move charge from anions to cations, so they compare only between sites with like neighbours, and to about 0.03 electron. A positive imbalance makes Vzz more positive, but uneven p orbitals, which aren't counted, often outweigh it.", "The gradient at Pd1, Pd2, Pd3 and Pd4 is what is left of large parts that cancel. In our repeats of gradients over 0.3 × 10²¹ V/m² that passed our other checks, our DFT code's and VASP's sizes differed by over a quarter at 3 of 36 sites of Pd and 12 of 55 of Pt.", "At Pd1, Pd2, Pd3, Pd4 and In, a coarser mesh of k-points may change the gradient by up to a quarter, or by 0.04 × 10²¹ V/m² where it is small."]}, "run_times": {"this_property": ["Our DFT code, r²SCAN single point with electric field gradients, 2 runs (11 atoms): 21 s (600 k-points) and 38 s (1,250 k-points) on 16 vCPUs (AMD EPYC).", "Our DFT code, r²SCAN single point (11 atoms, 600 k-points): 24 s on 16 vCPUs (AMD EPYC).", "Together these used 22 vCPU-minutes."]}}